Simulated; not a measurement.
{"formula": "TiP2O7", "space_group": "C2/c", "property": "relaxed structure and formation energy", "method": {"name": "r²SCAN", "program": "dft", "known_error": "On oxides and halides in our tests, it missed measured formation enthalpies by 0.07 eV per atom and volumes by 1% on average. Its competing phases and elements may have used any of our builds. Put on one zero, their energies agreed within 0.13 meV per atom in nine of ten, but about one magnetic run in fifty ended in another state."}, "notes": ["A learned potential took the relaxation's first steps, and DFT finished it. No distortion of lower symmetry was looked for, except any that an order of spins or orbitals brings, so the crystal may be unstable against one.", "The hull is built from a list of measured and predicted phases of these elements, in the same method. Most of those were relaxed by a learned potential and then loosely by DFT, which in a few left the potential's cell as it was.", "In our tests the cohesive energies of 22 transition metals missed by 0.4 eV per atom on average, and a compound carries its elements' errors in proportion.", "A label such as O1 counts that element's sites, in the structure's order.", "The formation energy is relative to ω-Ti (lower in r²SCAN than its usual form), black P (measured enthalpies usually start from red P or else from white P, which lies higher) and O₂ molecules.", "In a wide-gap oxide of Ti, V, Nb, Ta, Mo or W, the gap in r²SCAN is typically 0 to 15% below the measured edge of absorption, by our tests."], "caution": "Some of these results are doubtful; see the notes after them.", "structure": {"cell": {"a": 6.644, "b": 7.738, "c": 9.056, "beta": 103.17}, "sites": [["Ti", "4a", 0, 0, 0], ["P", "8f", 0.1886, 0.3653, 0.2001], ["O", "4e", 0, 0.4592, 0.25], ["O", "8f", 0.1099, 0.1941, 0.1284], ["O", "8f", 0.1471, 0.1575, 0.6536], ["O", "8f", 0.2416, 0.0146, 0.9105]], "relaxed_in": "r²SCAN", "before_relaxation": {"source": "a guess, made by putting other elements into another crystal's structure, and relaxing or resizing it with learned potentials", "space_group": "C2/c", "cell": {"a": 6.645, "b": 7.763, "c": 9.071, "beta": 103.01}, "sites": [["Ti", "4a", 0, 0, 0], ["P", "8f", 0.1903, 0.3622, 0.2021], ["O", "4e", 0, 0.4558, 0.25], ["O", "8f", 0.1128, 0.1918, 0.1295], ["O", "8f", 0.1476, 0.1599, 0.6511], ["O", "8f", 0.2383, 0.0177, 0.9075]]}}, "values": {"formation_energy_eV_per_atom": -2.674, "energy_above_hull_meV_per_atom": 17, "cohesive_energy_eV_per_atom": 5.81, "band_gap_eV": 3.29, "gap_is_direct": false, "least_direct_gap_eV": 3.33, "density_g_per_cm3": 3.25, "volume_Å3_per_atom": 11.33, "magnetic_order": "none", "dimensions_of_bonding": 3, "is_polar": false, "nearest_neighbours_Å": {"P–O": 1.51, "Ti–O": 1.94}, "neighbours": {"Ti": "6 O (4 at 1.94 and 2 at 1.96 Å) [TiO₆ octahedron]", "P": "4 O (1 at 1.51, 2 at 1.52 and 1 at 1.60 Å)", "O1": "2 P at 1.60 Å (126° apart)", "O2": "1 P at 1.52 Å and 1 Ti at 1.94 Å (P–O–Ti 169°)", "O3": "1 P at 1.52 Å and 1 Ti at 1.94 Å (P–O–Ti 134°)", "O4": "1 P at 1.51 Å and 1 Ti at 1.96 Å (P–O–Ti 135°)"}, "lowest_mixture_of_other_formulas": [{"formula": "TiP4O12", "space_group": "Pbcn", "share_of_atoms": 0.567, "formation_energy_eV_per_atom": -2.438, "structure_is_from": "the Materials Project"}, {"formula": "Ti2O(PO4)2", "space_group": "C2/m", "share_of_atoms": 0.433, "formation_energy_eV_per_atom": -2.845, "structure_is_by_analogy": true}], "energy_above_that_mixture_meV_per_atom": -60}, "measured": ["Measured on TiP2O7 (cubic, Pa-3): density 3.106 g/cm³ (x-ray data)."], "notes_on_the_results": {"notes": ["Through its 6 O, Ti shares corners with 6 P. Through its 4 O, P shares corners with 3 Ti and 1 P (P–O–P 126°).", "The crystal lies 17 meV per atom above another structure of this formula, one built by analogy with a form of TiAs₂O₇, in space group P2_1/c. That structure has a formation energy of −2.691 eV per atom and 12.9 Å³ per atom, and is listed with 40 atoms in its primitive cell. On its own mesh of k-points, that structure's gap is 3.3 eV in r²SCAN.", "The relaxed crystal is itself among the listed phases, one built by analogy with a form of TiAs₂O₇.", "No moments survive from a start with parallel spins.", "The band gap is indirect, from a point near k = (0.13, 0, 0.25) to Γ. At their nearest, the two edges' k-points lie 0.24 Å⁻¹ apart. The least direct gap lies at Γ. Here k is in the reciprocal axes of the conventional cell."]}, "run_times": {"relaxation_and_ground_state": ["The learned potential PET-MAD, first guess at the structure, which DFT may not use (20 atoms): 18 s on 4 vCPUs (AMD EPYC).", "r²SCAN single point (20 atoms, 45 k-points, spin-polarised): 19 s on 4 vCPUs (Intel Xeon).", "r²SCAN single point (20 atoms, 192 k-points): 8 s on 16 vCPUs (AMD EPYC).", "r²SCAN relaxation (20 atoms, 45 k-points, 5 steps): 7 s on 16 vCPUs (AMD EPYC).", "r²SCAN single point with band energies (20 atoms, 45 k-points, bands at 90 k-points): 9 s on 16 vCPUs (Intel Xeon).", "r²SCAN single point with band energies (20 atoms, 45 k-points, bands at 16 k-points): 11 s on 4 vCPUs (Intel Xeon).", "Together these used 9.6 vCPU-minutes."]}}